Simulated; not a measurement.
{"formula": "Sr4ScMoO8", "space_group": "P2/m", "property": "altermagnetism and spin splitting", "method": {"name": "r²SCAN+U (U = 2.7 eV on Mo)", "program": "dft", "known_error": "Its classing of a given order agreed with a second analysis for all 137 antiferromagnets in our tests, so it is as sure as the calculated order and structure."}, "notes": ["These values belong to the calculated collinear order, which may well not be the real one, and another order would have others.", "The remaining notes are on the crystal's structure and ground state.", "The gap in r²SCAN+U may be too narrow, but a U on Mo or W can also open a gap in a crystal that is really a metal.", "r²SCAN+U can choose the wrong magnetic order, or give one to a crystal that really has none.", "A U can give moments to a compound with one d electron that really has none, as it does the metal SrVO₃, and VO₂, whose ions really pair.", "With a U, an order of the d orbitals can distort a crystal far more than it really does."], "caution": "The crystal's structure or ground state is in some doubt; see the notes after the results.", "values": {"is_altermagnet": false, "largest_spin_moment_within_a_sphere_μB": 0.52}, "structure": {"cell": {"a": 5.594, "b": 5.672, "c": 6.946, "beta": 113.46}, "sites": [["Sr", "2m", 0.3542, 0, 0.7046], ["Sr", "2n", 0.1491, 0.5, 0.2939], ["Sc", "1a", 0, 0, 0], ["Mo", "1e", 0.5, 0.5, 0], ["O", "2m", 0.1695, 0, 0.3297], ["O", "2n", 0.3419, 0.5, 0.6805], ["O", "4o", 0.2574, 0.2566, 0.9963]], "relaxed_in": "r²SCAN+U (U = 2.7 eV on Mo)", "starting_structure": "a guess, made by putting other elements into another crystal's structure, and relaxing or resizing it with learned potentials"}, "ground_state": {"method": "r²SCAN+U", "program": "dft", "energy_above_hull_meV_per_atom": 7, "magnetic_order": "antiferromagnetic", "kind_of_order_is_decided_in_this_method": false}, "notes_on_the_results": {"notes": ["In the calculated order, spins are parallel out to 5.67 Å, and opposed in all of the Mo–Mo pairs at 6.95 Å and in all at 6.97 Å. The real crystal's pattern can be another.", "It isn't an altermagnet, since a translation takes one spin's atoms to the other's, which makes the two spins' bands the same at every k-point. None of the orders that were searched is one.", "The remaining notes are on the crystal's structure and ground state.", "The crystal's structure is within 0.1 Å of space group Cmmm.", "The crystal's relaxation began in space group Cmmm with 14 atoms in the primitive cell, and didn't keep that symmetry.", "The magnetic order is undecided, since the lowest states are too close to rank with confidence.", "The gap depends on the order: in r²SCAN+U and on the same k-points, another state, with a net moment of 1.0 μB per formula unit, has a gap that is 0.11 eV narrower."]}}